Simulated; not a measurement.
{"formula": "ZnSb4(NH3)6S7", "space_group": "P-1", "property": "relaxed structure and formation energy", "method": {"name": "r²SCAN+rVV10", "program": "dft", "known_error": "On layered crystals in our tests, it missed measured formation enthalpies by 0.08 eV per atom and volumes by 1.9% on average. Its competing phases and elements may have used any of our builds. Put on one zero, their energies agreed within 0.13 meV per atom in nine of ten, but about one magnetic run in fifty ended in another state."}, "notes": ["The values with spin–orbit coupling rest on a further run, with no atom moved. All the others leave it out.", "The hull is built from a list of measured and predicted phases of these elements, in the same method. Most of those were relaxed by a learned potential and then loosely by DFT, which in a few left the potential's cell as it was.", "The formation energy leaves out zero-point energy, which matters with so much hydrogen, and in our tests those of compounds rich in N–H bonds lay 0.06 to 0.19 eV per atom below their measured enthalpies.", "A label such as Sb1 counts that element's sites, in the structure's order.", "The gap in r²SCAN+rVV10 is typically 20 to 30% too narrow, by our tests."], "structure": {"cell": {"a": 7.16, "b": 11.677, "c": 12.421, "alpha": 104.56, "beta": 89.63, "gamma": 99.84}, "sites": [["Zn", "2i", 0.17, 0.2453, 0.3397], ["Sb", "2i", 0.1864, 0.216, 0.815], ["Sb", "2i", 0.2626, 0.5238, 1.0025], ["Sb", "2i", 0.2839, 0.7016, 0.2865], ["Sb", "2i", 0.3772, 0.8851, 0.0635], ["N", "2i", -0.0069, 0.3736, 0.3124], ["N", "2i", 0.0883, 0.8644, 0.6249], ["N", "2i", 0.1366, 0.1481, 0.1628], ["N", "2i", 0.2091, 0.3485, 0.5111], ["N", "2i", 0.3493, 0.1233, 0.372], ["N", "2i", 0.4279, 0.3593, 0.3076], ["H", "2i", 0.0664, 0.1923, 0.1198], ["H", "2i", 0.0503, 0.6293, 0.7664], ["H", "2i", 0.0676, 0.9341, 0.5937], ["H", "2i", 0.0658, 0.4585, 0.3456], ["H", "2i", 0.122, 0.3109, 0.5629], ["H", "2i", 0.1245, 0.6353, 0.6418], ["H", "2i", 0.0624, 0.0629, 0.1471], ["H", "2i", 0.1611, 0.8124, 0.5666], ["H", "2i", 0.1772, 0.8998, 0.6932], ["H", "2i", 0.1849, 0.4336, 0.5203], ["H", "2i", 0.2645, 0.1451, 0.1269], ["H", "2i", 0.2768, 0.0408, 0.3744], ["H", "2i", 0.3452, 0.3562, 0.5401], ["H", "2i", 0.4167, 0.4481, 0.332], ["H", "2i", 0.4478, 0.1068, 0.3132], ["H", "2i", 0.4237, 0.1583, 0.4461], ["H", "2i", 0.4673, 0.651, 0.6424], ["H", "2i", 0.4731, 0.3427, 0.2281], ["S", "2i", 0.0336, 0.6481, 0.9799], ["S", "2i", 0.0579, 0.8429, 0.3471], ["S", "2i", 0.2806, 0.4235, 0.8005], ["S", "2i", 0.3048, 0.6394, 0.4513], ["S", "2i", 0.344, 0.9483, 0.8864], ["S", "2i", 0.4362, 0.1329, 0.6915], ["S", "2i", 0.4663, 0.2835, 0.0151]], "relaxed_in": "r²SCAN+rVV10", "before_relaxation": {"source": "a calculated one from the Materials Project", "space_group": "P-1", "cell": {"a": 7.314, "b": 12.111, "c": 13.06, "alpha": 103.34, "beta": 90.13, "gamma": 99.82}, "sites": [["Zn", "2i", 0.1727, 0.2436, 0.3482], ["Sb", "2i", 0.1911, 0.2253, 0.8204], ["Sb", "2i", 0.2588, 0.5204, 0.998], ["Sb", "2i", 0.2853, 0.7003, 0.2793], ["Sb", "2i", 0.3858, 0.8806, 0.0537], ["N", "2i", 0.0042, 0.365, 0.3078], ["N", "2i", 0.0864, 0.8607, 0.6171], ["N", "2i", 0.1452, 0.1408, 0.1848], ["N", "2i", 0.2041, 0.3474, 0.5091], ["N", "2i", 0.3436, 0.1272, 0.394], ["N", "2i", 0.4272, 0.3506, 0.3118], ["H", "2i", 0.0303, 0.1514, 0.1455], ["H", "2i", 0.0317, 0.6476, 0.7706], ["H", "2i", 0.0641, 0.9313, 0.592], ["H", "2i", 0.074, 0.4483, 0.3322], ["H", "2i", 0.1154, 0.312, 0.5586], ["H", "2i", 0.1157, 0.6392, 0.6518], ["H", "2i", 0.1309, 0.0549, 0.1819], ["H", "2i", 0.1529, 0.8122, 0.5585], ["H", "2i", 0.1767, 0.8905, 0.6816], ["H", "2i", 0.1777, 0.4279, 0.5114], ["H", "2i", 0.2574, 0.1627, 0.1418], ["H", "2i", 0.2667, 0.0603, 0.4188], ["H", "2i", 0.3373, 0.3565, 0.5395], ["H", "2i", 0.4113, 0.4345, 0.3194], ["H", "2i", 0.4194, 0.0897, 0.3341], ["H", "2i", 0.436, 0.1725, 0.4547], ["H", "2i", 0.47, 0.6482, 0.6343], ["H", "2i", 0.4722, 0.3221, 0.2376], ["S", "2i", 0.0301, 0.6408, 0.9769], ["S", "2i", 0.0577, 0.8354, 0.3325], ["S", "2i", 0.2791, 0.427, 0.8059], ["S", "2i", 0.3056, 0.6415, 0.4402], ["S", "2i", 0.3492, 0.9525, 0.8891], ["S", "2i", 0.4321, 0.1425, 0.7025], ["S", "2i", 0.4649, 0.2832, 0.0218]]}}, "values": {"formation_energy_eV_per_atom": -0.404, "energy_above_hull_meV_per_atom": 0, "cohesive_energy_eV_per_atom": 3.33, "band_gap_eV": 2.04, "gap_is_direct": false, "least_direct_gap_eV": 2.14, "density_g_per_cm3": 2.95, "volume_Å3_per_atom": 13.74, "magnetic_order": "none", "formation_energy_with_spin_orbit_eV_per_atom": -0.402, "band_gap_with_spin_orbit_eV": 2.01, "least_direct_gap_with_spin_orbit_eV": 2.09, "dimensions_of_bonding": 2, "is_polar": false, "nearest_neighbours_Å": {"N–H": 1.02, "Zn–N": 2.16, "Sb–S": 2.35}, "neighbours": {"Zn": "6 N at 2.16 to 2.21 Å [ZnN₆ octahedron, angles 87 to 93°]", "Sb1": "5 S (3 at 2.45 to 2.55 and 2 at 3.06 to 3.20 Å) [1 more S at 3.80 Å]", "Sb2": "4 S at 2.43 to 2.76 Å [SbS₄, all to one side, with angles of 85 to 173°]", "Sb3": "3 S (1 at 2.35, 1 at 2.49 and 1 at 2.50 Å) [SbS₃ trigonal pyramid]", "Sb4": "5 S (3 at 2.42 to 2.51 and 2 at 3.32 to 3.40 Å) [SbS₃ trigonal pyramid]", "N1, N2, N3, N4, N5 and N6": "3 H at 1.02 Å and 1 Zn at 2.16 to 2.21 Å", "H1, H2, H4, H5, H6, H8, H9, H11, H12, H14, H17 and H18": "1 N at 1.02 Å, facing 1 S at 2.51 to 2.70 Å (N–H···S 132 to 168°)", "H3, H7, H10, H15 and H16": "1 N at 1.02 Å, facing 1 S at 2.75 to 2.92 Å (N–H···S 113 to 167°)", "H13": "1 N at 1.02 Å, facing 1 S at 2.50 Å (N–H···S 162°)", "S1": "4 Sb (2 at 2.43 to 2.71 and 2 at 3.20 to 3.32 Å, the nearest two 92° apart)", "S2, S3, S5 and S6": "2 Sb at 2.45 to 2.55 Å (93 to 107° apart)", "S4": "1 Sb at 2.35 Å", "S7": "3 Sb (1 at 2.42, 1 at 2.76 and 1 at 3.06 Å)"}, "shortest_distances_of_other_pairs_Å": {"Sb–Sb": 3.54, "Sb–N": 3.71}, "lowest_mixture_of_other_formulas": [{"formula": "NH4SbS2", "space_group": "C2/c", "share_of_atoms": 0.667, "formation_energy_eV_per_atom": -0.381, "structure_is_from": "our own calculations"}, {"formula": "NH3", "space_group": "P2_13", "share_of_atoms": 0.222, "formation_energy_eV_per_atom": -0.365, "structure_is_from": "the Materials Project"}, {"formula": "ZnS", "space_group": "F-43m", "share_of_atoms": 0.056, "formation_energy_eV_per_atom": -0.973, "structure_is_from": "the Materials Project"}, {"formula": "N2", "space_group": "P4_2/mnm", "share_of_atoms": 0.028, "formation_energy_eV_per_atom": -0.047, "structure_is_from": "the Materials Project"}, {"formula": "Sb", "share_of_atoms": 0.028}], "energy_above_that_mixture_meV_per_atom": -14}, "notes_on_the_results": {"notes": ["DFT reaches this structure both by itself and after a learned potential has taken the relaxation's first steps. No distortion of lower symmetry was looked for, except any that an order of spins or orbitals brings, so the crystal may be unstable against one.", "Through its 6 N, Zn shares no corner. Through its 3 to 5 S, each Sb shares edges with 0 to 3 Sb, and corners with 3 to 5 Sb (Sb–S–Sb 81 to 158°).", "The strongest bonds, judged by their lengths, form layers and separate ZnN₆H₁₈ groups, and the shortest contact between those is H–H at 2.43 Å. That joins two of one kind of part, and not parts of different kinds. Between atoms other than H it is N–S at 3.40 Å.", "The formation energy is relative to hcp Zn, rhombohedral Sb, N₂ molecules, H₂ molecules and orthorhombic S₈.", "No moments survive from a start with parallel spins.", "The band gap is indirect, from a point near k = (0.3, 0.31, −0.12) to the zone-boundary point k = (0, 0.5, −0.5). The least direct gap lies at a point near k = (0.3, 0.2, 0). Here k is in the reciprocal axes of the conventional cell."]}, "run_times": {"relaxation_and_ground_state": ["The learned potential PET-MAD, first guess at the structure, which DFT may not use (72 atoms): 65 s on 4 vCPUs (AMD EPYC).", "r²SCAN+rVV10 single point, 3 runs (72 atoms): from 11 s (8 k-points) to 21 s (12 k-points, spin-polarised) on 16 vCPUs (AMD EPYC), summing to 50 s.", "r²SCAN+rVV10 relaxation, 4 runs (72 atoms): from 26 s (6 k-points, 11 steps) to 71 s (12 k-points, 17 steps) on 16 vCPUs (AMD EPYC), summing to 2.9 min.", "r²SCAN+rVV10 single point with band energies, 4 runs (72 atoms, 12 k-points): from 19 s (bands at 15 k-points) to 62 s (bands at 89 k-points) on 16 vCPUs (AMD EPYC), summing to 3.1 min.", "r²SCAN+rVV10+SOC single point with band energies (72 atoms, 8 k-points, bands at 14 k-points): 51 s on 16 vCPUs (AMD EPYC).", "Together these used 2.1 vCPU-hours."]}}